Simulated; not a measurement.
{"formula": "Sc2In", "space_group": "P6_3/mmc", "property": "electron–phonon coupling and superconductivity", "method": {"name": "An attempt at harmonic phonons and their coupling to the electrons by linear response in r²SCAN, without spin–orbit coupling, and then at the isotropic Eliashberg equations, with an assumed μ* of 0.13, the conventional value (arXiv:cond-mat/9604124), which we take at the phonons' root mean square energy", "program": "dft", "known_error": "In our tests on 39 superconductors it gave 0.3 to 5.5 times the measured transition temperature, and typically 1.3 times, on 20 its λ was typically 1.5 times the value inferred from experiment, and a few metals that hardly superconduct, or don't, got transitions of up to 12 K."}, "notes": ["The DFT code relaxed the crystal again in r²SCAN, where its volume is the same. Linear response gave its harmonic phonons and their coupling to the electrons, on a mesh that stands for a supercell 13 Å wide. The electrons' smearing of 0.4 eV, with which the phonons were calculated, can hide a weak charge-density wave. For the sums over the Fermi surface, the phonons and their coupling were interpolated onto a much denser mesh.", "Spin fluctuations are left out, and if they are strong here they would lower the transition, or remove it.", "The remaining notes are on the crystal's structure and ground state.", "r²SCAN can give a metal moments that are too large, or that the real one lacks, and can choose the wrong order."], "caution": "Some of these results are doubtful; see the notes after them.", "values": {"electron_phonon_coupling_lambda": null, "superconducting_temperature_K": null}, "structure": {"cell": {"a": 5.034, "c": 6.296}, "sites": [["Sc", "2a", 0, 0, 0], ["Sc", "2c", "1/3", "2/3", 0.25], ["In", "2d", "1/3", "2/3", 0.75]], "relaxed_in": "r²SCAN", "starting_structure": "a calculated one from the Materials Project"}, "ground_state": {"method": "r²SCAN", "program": "dft", "energy_above_hull_meV_per_atom": 0, "magnetic_order": "ferromagnetic", "kind_of_order_is_decided_in_this_method": false}, "notes_on_the_results": {"notes": ["No value is given. The ground state has moments, which a run in PBEsol didn't keep, and this calculation is of the crystal without them.", "The run's numbers follow all the same. They may be far off.", "Coupling: λ = 0.39, with 1.41 states per eV per atom at r²SCAN's Fermi level. The density of states is averaged over much less than 0.1 eV, and a mean over that range differs from it. The phonons that couple have a logarithmic mean of 15.5 meV and a root mean square of 17.9 meV, so λ⟨ω²⟩ = 126 meV². That product goes inversely as the mass of the atoms that move, so it weighs light atoms most, and compares the strength of scattering only between crystals of like masses. The highest phonon is 30.7 meV.", "Phonons under 16.8 meV give half of λ. By wavevector, the 41% of the zone that couples most strongly gives half. The three lowest of the 18 branches give 21%. By the atoms that move, Sc gives 0.26 and In gives 0.13.", "Transition: the isotropic Eliashberg equations give 0.25 K with an assumed repulsion of μ* = 0.13 at the phonons' root mean square energy, 0.61 K with 0.10 and none down to 0.1 K with 0.16. McMillan's formula gives 0.29 K, and Allen and Dynes's 0.29 K.", "The anisotropic equations, which let the gap vary over the Fermi surface as it can in a clean crystal, and follow the density of states away from the Fermi level, give 0.51 K. At a quarter of that temperature, the middle 90% of the states at the Fermi level have gaps of 0.042 to 0.110 meV, a spread of 109% of their mean. With a transition under 1 K, that spread is unsure, and isn't among the values.", "The coupling makes the electrons 1 + λ = 1.39 times as heavy, and with that their heat capacity over the temperature is γ = 13.91 mJ/(mol K²) per formula unit. The bands alone give a plasma energy of E = 3.0 eV and a Fermi speed of v = 0.23 × 10⁶ m/s, in the mean over directions. Without defects, the London penetration depth is then ħc√(1 + λ)/E = 78 nm. Mitrović's fit gives a superconducting gap of Δ = 0.0378 meV for the isotropic transition, and so a coherence length of ħv/(πΔ(1 + λ)) = 933 nm.", "With an eighth of the points on the mesh for the Fermi surface, λ comes out 4% higher, and the transition within 0.1 K. The full mesh's density of states is within 3% of the converged one. The phonons' own mesh wasn't refined. At q = (0.5, 0, 0) and q = (0.5, 0, 0.5) in the reciprocal axes of the cell that is given, where a distortion would double the primitive cell, the phonons are merely interpolated, so an instability there could be missed.", "The remaining notes are on the crystal's structure and ground state.", "The magnetic order is undecided, since the lowest states are too close to rank with confidence."]}, "run_times": {"this_property": ["r²SCAN single point, 2 runs (6 atoms): 6 s (100 k-points) and 10 s (800 k-points) on 4 vCPUs (AMD EPYC).", "r²SCAN relaxation (6 atoms, 384 k-points, 4 steps): 13 s on 4 vCPUs (AMD EPYC).", "r²SCAN DFPT electron–phonon coupling with its ground state, Boltzmann resistivity and Eliashberg equations (6 atoms, 486 k-points, 18-point q-mesh, 9,216-point fine k- and q-mesh): 23 min on 60 vCPUs (Intel Xeon).", "Together these used 23 vCPU-hours."]}}